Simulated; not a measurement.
{"formula": "K2NaCdCl5", "space_group": "Cmc2_1", "property": "electric field gradients and quadrupole couplings", "method": {"name": "r²SCAN+rVV10", "program": "dft", "known_error": "In our tests on 74 crystals, 83 quadrupole couplings of various elements lay typically 10% from the measured ones, and within 25% four times in five, though small ones can be far off."}, "notes": ["The gradients are for atoms at rest. Vzz is the tensor's principal value of largest size. A coupling is the size of eQVzz/h, for the isotope's tabulated quadrupole moment Q (Stone, IAEA, INDC(NDS)-0833, 2021). A site's number counts its element's sites in the structure's order.", "The remaining notes are on the crystal's structure and ground state.", "The gap of a halide in r²SCAN+rVV10 is typically 25 to 35% too narrow, by our tests."], "caution": "Some of these results are doubtful; see the notes after them.", "values": {"sites": {"K1": {"Vzz_1e21_V_per_m2": -2.21, "asymmetry": 0.43, "isotope": "39K", "quadrupole_coupling_size_MHz": 3.23, "highest_NQR_line_MHz": 1.66}, "K2": {"Vzz_1e21_V_per_m2": -1.22, "asymmetry": 0.42, "isotope": "39K", "quadrupole_coupling_size_MHz": 1.78, "highest_NQR_line_MHz": 0.917}, "Na": {"Vzz_1e21_V_per_m2": -1.24, "asymmetry": 0.66, "isotope": "23Na", "quadrupole_coupling_size_MHz": 3.12, "highest_NQR_line_MHz": 1.67}, "Cd": {"Vzz_1e21_V_per_m2": -5.22, "asymmetry": 0.85}, "Cl1": {"Vzz_1e21_V_per_m2": 7.56, "asymmetry": 0.25, "Vzz_axis": "towards a neighbouring Cd", "isotope": "35Cl", "quadrupole_coupling_size_MHz": 14.9, "highest_NQR_line_MHz": 7.54}, "Cl2": {"Vzz_1e21_V_per_m2": -6.72, "asymmetry": 0.71, "Vzz_axis": "along b (towards a neighbouring K)", "isotope": "35Cl", "quadrupole_coupling_size_MHz": 13.3, "highest_NQR_line_MHz": 7.17}, "Cl3": {"Vzz_1e21_V_per_m2": -5.61, "asymmetry": 0.96, "Vzz_axis": "towards a neighbouring Na", "isotope": "35Cl", "quadrupole_coupling_size_MHz": 11.1, "highest_NQR_line_MHz": 6.33}, "Cl4": {"Vzz_1e21_V_per_m2": 8.28, "asymmetry": 0.23, "Vzz_axis": "towards a neighbouring Cd", "isotope": "35Cl", "quadrupole_coupling_size_MHz": 16.4, "highest_NQR_line_MHz": 8.25}, "Cl5": {"Vzz_1e21_V_per_m2": 0.6, "asymmetry": 0.46, "Vzz_axis": "at 64° to its shortest bond (to Na)", "isotope": "35Cl", "quadrupole_coupling_size_MHz": 1.18, "highest_NQR_line_MHz": 0.612}}}, "structure": {"cell": {"a": 4.064, "b": 17.226, "c": 13.645}, "sites": [["K", "4a", 0, 0.0913, 0], ["K", "4a", 0, 0.1378, 0.3717], ["Na", "4a", 0, 0.4628, 0.214], ["Cd", "4a", 0, 0.2207, 0.6445], ["Cl", "4a", 0, 0.074, 0.6033], ["Cl", "4a", 0, 0.267, 0.0119], ["Cl", "4a", 0, 0.3025, 0.2703], ["Cl", "4a", 0, 0.3689, 0.674], ["Cl", "4a", 0, 0.4945, 0.8937]], "relaxed_in": "r²SCAN+rVV10", "starting_structure": "a calculated one from the Alexandria database"}, "ground_state": {"method": "r²SCAN+rVV10", "program": "dft", "energy_above_hull_meV_per_atom": 44, "magnetic_order": "none"}, "notes_on_the_results": {"notes": ["By Löwdin's projections, Cl1's p orbital along the axis of Vzz holds 1.86 electrons, and the two across it 1.94 each on average; Cl2's p orbital along the axis of Vzz holds 1.96 electrons, and the two across it 1.89 each on average; Cl4's p orbital along the axis of Vzz holds 1.84 electrons, and the two across it 1.95 each on average. These counts move charge from anions to cations, so they compare only between sites with like neighbours, and to about 0.03 electron. In our tests an imbalance of under 0.2 electron followed the gradient poorly.", "Where the asymmetry is near 1, Vzz's sign and axis say little."]}, "run_times": {"this_property": ["r²SCAN+rVV10 single point with electric field gradients (18 atoms, 96 k-points): 46 s on 16 vCPUs (Intel Xeon).", "r²SCAN+rVV10 single point (18 atoms, 96 k-points): 31 s on 16 vCPUs (Intel Xeon).", "Together these used 21 vCPU-minutes."]}}